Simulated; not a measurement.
{"formula": "La2ScAlO6", "space_group": "P2_1/c", "property": "point defect", "of": {"defect": "Zr on Sc's site"}, "method": {"name": "r²SCAN supercell at one k-point, searched from several starting structures in PBEsol, relaxed in VASP, given its energies by single points in our DFT code, corrected for its size, and set against HSE06's band edges", "program": "VASP 6.6.1 for the supercells' structures, with our DFT code for their energies, our DFT code for the band edges and the permittivity, our DFT code for the search for higher spins, and pydefect 0.10.1 for the correction", "known_error": "Twenty donors' levels were 0.15 eV from measured ones on average, but the seven deeper than 0.1 eV were 0.4 off and the worst 1.4; formation energies were 0.5 eV off for Schottky and Frenkel pairs, nearly all in halides, and a like calculation of neutral oxygen vacancies was 0.8 eV off. All those tests but the oxygen vacancies' had VASP's energies for the supercells, and not our DFT code's. For those energies the cells weren't relaxed again in our DFT code, which would usually change the energies only slightly."}, "notes": ["Charges from +1 to −1 were calculated, in a supercell of 80 atoms whose images lie 11.1 Å apart. There, at one mean-value k-point, away from Γ, VASP relaxed eleven defect structures with PBEsol, and then, with r²SCAN, the best at each charge that the defect held. A relaxation stops, often at its first step in the second functional, once it is predicted to gain under 4 meV more in the first or 8 meV in the second, and that gain is counted. One that runs out of steps may have up to 50 meV left. The size correction (after Kumagai and Oba) uses a static permittivity of 26 to 30 by axis.", "The remaining notes are on the crystal's structure and ground state.", "The gap in r²SCAN is typically 20 to 30% too narrow, by our tests."], "caution": "Some of these results are doubtful; see the notes after them.", "values": {"host_band_gap_eV": 5.91, "stable_charges": null, "transition_levels": [{"charges": "+1/0", "above_valence_band_eV": null, "below_conduction_band_eV": null}, {"charges": "0/-1", "above_valence_band_eV": null, "below_conduction_band_eV": null}], "formation_energy_with_fermi_level_at_valence_band_top_eV": {"+1": -3.91, "0": null, "-1": 6.89}, "formation_energy_with_fermi_level_in_mid_gap_eV": -0.96, "growth_for_these_energies": {"favours_the_defect": "most", "chemical_potentials_from_elements_at_0_K_eV": {"Zr": -0.64, "Sc": -1.67}, "in_equilibrium_with": ["the phases into which the crystal would decompose, in its place", "solid LaAlO₃ from the Materials Project", "solid LaScO₃ from the Materials Project", "solid ZrAl₂ from the Materials Project", "solid La₂O₃ from the Materials Project", "solid La₂Zr₂O₇ from the Materials Project"]}, "unpaired_electrons": {"+1": 0, "0": 1, "-1": null}}, "structure": {"cell": {"a": 5.555, "b": 5.548, "c": 9.593, "beta": 125.12}, "sites": [["La", "4e", 0.257, 0.0227, 0.7509], ["Sc", "2a", 0, 0, 0], ["Al", "2d", 0.5, 0, 0.5], ["O", "4e", 0.1869, 0.0118, 0.2605], ["O", "4e", 0.2743, 0.7136, 0.0391], ["O", "4e", 0.3273, 0.2322, 0.0394]], "relaxed_in": "r²SCAN", "starting_structure": "a calculated one from the Alexandria database"}, "ground_state": {"method": "r²SCAN", "program": "our DFT code", "energy_above_hull_meV_per_atom": 17, "magnetic_order": "none"}, "notes_on_the_results": {"notes": ["Aligned by the mean electrostatic potential, HSE06's valence-band top lies 0.74 eV below r²SCAN's, and its conduction-band bottom 0.29 eV above r²SCAN's, whose gap is 4.88 eV with the supercell's settings. Unless it is said below, a deep level stays put while those edges move, so its depth changes by that edge's shift.", "The formation energies and levels are from single points in our DFT code with r²SCAN, at the same k-point, on the structures that VASP relaxed: the perfect cell's and the defect's at charges of +1, 0 and −1, and also as the trapped electron distorts it. The elements' energies are our DFT code's too, as the chemical potentials are. The structures, the spins, the orbitals that decide which states count and the relaxation that follows a capture are VASP's. So are r²SCAN's own gap and band edges above.", "The charges' crossing (+1/−1) lies 5.40 eV above the valence-band top.", "At a charge of +1, it has 6 O at 2.08 Å, where Sc had 6 O at 2.08 Å. At a charge of −1, with two unpaired electrons and 52% of the atoms' spin on one Zr, it has 6 O at 2.15 to 2.18 Å, where Sc had 6 O at 2.08 Å. At a charge of 0 the defect has the localised electron. 54% of its orbital is on one Zr, with 24% in all on two La nearby. The Zr's 6 bonds to O, of 2.08 Å, lengthen by 0.05 Å.", "These energies put the crystal 17 meV per atom above its competing phases of other formulas, which is within the functional's error, so it is taken as level with them, which narrows the chemical potentials' range or fixes them.", "Where a closed shell's last filled and first empty orbitals lay close in energy and were at least partly localised, our DFT code relaxed it in r²SCAN both without spin and as a triplet. For the charge of −1, where they lay 0.35 eV apart, the triplet was then relaxed in VASP too, and there it lies 0.10 eV lower than the closed shell, and so takes its place. So the spin at −1 is unsure in r²SCAN. No state with opposed spins and no net moment was sought.", "The following capture's numbers are only for information, and aren't settled, since the energy of one of its two charges isn't. At a charge of 0 the defect can capture a hole from the valence-band top, which frees 4.92 eV. The atoms then move, by 2.9 amu^½ Å in mass-weighted distance, and give 0.96 eV to phonons, so the emission peaks at 3.96 eV. Of that relaxation, 0.37 eV is the correction for the cell's size, mostly for the ions' polarisation beyond it. The motion and its forces are only those within the cell. By the forces that set off that motion, the phonons' mean energy is 66 meV, and so the Huang–Rhys factor is 15. That makes the band 0.59 eV wide at half its height in the cold, and 0.64 eV at 300 K. The two states' parabolas cross 4.1 eV up, which is the classical barrier to capture without light. Any error in HSE06's gap passes into these energies.", "Where Zr has a partly filled d or f shell, its levels are less sure, since r²SCAN misplaces such a shell. Much of the conduction-band bottom lies on La, whose 4f levels r²SCAN misplaces, so the defect's levels are less sure than usual.", "At a charge of 0 the electron settles deeply on Zr, whose empty d levels r²SCAN may put far too low, so that charge's energy and levels aren't settled.", "These numbers aren't settled, and are only for information. The charges that came out stable are +1, 0 and −1. With the Fermi level at the valence-band top, the formation energy came out at 1.01 eV at a charge of 0. A localised carrier's energy is from an orbital of the distorted cell without it, and moves with its band edge from r²SCAN to HSE06. Counted from the valence-band top, the runs put the level (+1/0) at 4.92 eV and the level (0/−1) at 5.88 eV.", "O₂ is taken as no richer than at 1000 K and 1 bar, and all else is at 0 K. With the Fermi level less than 3.91 eV above the valence-band top its energy is below zero, so it would form until it had pushed the Fermi level back.", "Each charge's spin was chosen at a k-point that splits degenerate levels, and in PBEsol unless another came close there or a triplet was run as above, so a higher one may be the true one. Only the nearest neighbours are listed, so longer bonds may be left out. HSE06 often makes so wide a gap too narrow, by a few tenths of an eV or, in the widest, by over 2 eV, so levels may lie further from one edge or both than is given, and one just inside the true gap may be missed. The edges' error also passes into the formation energies of charged states, and of those with a shallow or localised carrier."]}, "run_times": {"this_property": ["Our DFT code, r²SCAN single point (20 atoms, 36 k-points): 9 s on 4 vCPUs (Intel Xeon).", "Our DFT code, HSE06 single point with band energies (20 atoms, 24 k-points, bands at 4 k-points): 1.7 min on 16 vCPUs (AMD EPYC).", "Our DFT code, r²SCAN single point with band energies (20 atoms, 72 k-points, bands at 4 k-points): 17 s on 4 vCPUs (Intel Xeon).", "Our DFT code, r²SCAN DFPT Γ-point phonons, permittivity and Born charges with their ground state (20 atoms, 36 k-points, further k-points of its own for the field's response): 44 s on 16 vCPUs (AMD EPYC).", "pydefect, finite-size charge corrections, 19 runs: 2 to 4 s each on 4 vCPUs (AMD EPYC), summing to 47 s.", "Our DFT code, r²SCAN relaxation of a supercell's atoms, to compare its spins, 2 runs (80 atoms, 1 k-point): 79 s (2 steps) and 5.1 min (spin-polarised, 5 steps) on 4 vCPUs (Intel Xeon).", "Our DFT code, r²SCAN single point, 5 runs (80 atoms, 1 k-point): from 24 s to 1.7 min (spin-polarised) on 4 vCPUs (Intel Xeon), summing to 4.8 min.", "Our DFT code, r²SCAN single point with band energies (20 atoms, 72 k-points, bands at 14 k-points): 41 s on 4 vCPUs (Intel Xeon).", "Its runs, timed or not, include those on the perfect crystal, and any on an element, but not those behind its hull of competing phases."]}}